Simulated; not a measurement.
{"series": "Wet etching by H₂SO₅, as an oxidant, with 3 further water molecules: Si(GeH₃)–GeH₃, with H or OH on the centre", "what_changes": "the number of OH groups on the centre", "about": "These values are gathered from the members' own records, and the series may have further members that aren't given here. A pair of members is compared in the methods that have both. The methods disagree on it if two put it in opposite orders, each by more than any stated margin, and it's otherwise too close to tell if one is within that margin. Signs are counted likewise. A percentage is null where the mean size is within the margin. Agreement between methods doesn't show that they're right.", "quantities": [{"quantity": "the free-energy barrier at 25 °C, in kJ/mol, as the largest rise from the separate reactants, their complex or an intermediate", "methods_and_checks": ["Each cluster is a free molecule, whose name gives the bond that breaks after a dash, or as atoms 1 and 2 of its SMILES, and one step's rate isn't a film's etch rate. The functionals' values are def2-TZVPD single points by PySCF 2.15.1, in SMD water unless another continuum is named, on B3LYP-D4's structures, which a learned potential proposed, and with B3LYP-D4's vibrations. Any CCSD(T) is Psi4 1.11's DLPNO, with MP2's correction to the basis limit and ωB97M-V's solvation. The separate reactants are the cluster alone, and the etchant with its waters, each at 1 mol/L but for water, which is pure. Every method's barrier is along the path whose top is the lowest found by ωB97M-V, though it may start from a minimum beside that path, and every method's highest free energy is on that same path, which needn't be the lowest by the other methods. These calculations missed their check against measurements. ωB97M-V's barriers are 13 kJ/mol (17%) off on average for molecules in water, and order 49 of 53 clearly different pairs rightly, but its differences are about as far off as the measured ones are large. Against films' etch rates it's 27 kJ/mol (30%) off for Si, Ge and their compounds, and 44 (54%) too low for metals' oxides. It orders only 24 of 35 clear pairs of films rightly, and wrongly makes nitride faster than silica in dilute HF, and Ge slower than Si in H₂O₂.", "In our oxidations by peroxides, ωB97M-V is on average 14 kJ/mol (about 12% of the barrier) above CCSD(T) at 100 highest saddles whose O–O is over 1.7 Å, by up to 49, but on average level with it at 292 shorter ones. So a barrier with a long O–O is probably too high, and its choice between two mechanisms with unlike O–O lengths is unreliable.", "The products' complex is the lowest oxidised form that was found, which may lie further steps beyond the last saddle.", "The etchant's parts start together, and the cost of bringing them together from a dilute bath is left out."], "members": [{"member": "SiH₂(GeH₃)–GeH₃", "note": "Oxidation in one step. Its zero leaves out the coming together of HSO₅⁻ and H₃O⁺ from a dilute bath, whose free energy is +20 kJ/mol by ωB97M-V at 1 mol/L, from three waters round each.", "ωB97M-V": 136.8, "PBE0-D3(BJ)": 114.3, "r²SCAN-D4": 82.9, "LC-ωPBE-D3(BJ)": 154.2, "ωB97M-V in C-PCM": 149.3}, {"member": "SiH(GeH₃)(OH)–GeH₃", "note": "Oxidation in several steps. Its zero leaves out the coming together of HSO₅⁻ and H₃O⁺ from a dilute bath, whose free energy is +20 kJ/mol by ωB97M-V at 1 mol/L, from three waters round each.", "ωB97M-V": 93.2, "PBE0-D3(BJ)": 78.2, "r²SCAN-D4": 67.4, "LC-ωPBE-D3(BJ)": 109.7, "ωB97M-V in C-PCM": 103.8}, {"member": "Si(GeH₃)(OH)₂–GeH₃", "note": "Oxidation in several steps. Its zero leaves out the coming together of HSO₅⁻ and H₃O⁺ from a dilute bath, whose free energy is +20 kJ/mol by ωB97M-V at 1 mol/L, from three waters round each.", "ωB97M-V": 78.9, "PBE0-D3(BJ)": 68.2, "r²SCAN-D4": 54.1, "LC-ωPBE-D3(BJ)": 89.6, "ωB97M-V in C-PCM": 79.8}], "agreement": {"margin": 4.0, "all methods": {"on_each_member's_sign": {"agree": 3, "disagree": 0}, "on_each_pair's_order": {"agree": 3, "disagree": 0}}, "PBE0-D3(BJ) against ωB97M-V": {"on_each_member's_sign": {"agree": 3, "disagree": 0}, "on_each_pair's_order": {"agree": 3, "disagree": 0}, "mean_difference": -16.1, "mean_absolute_difference_as_percent_of_the_mean_size": 15.6, "mean_absolute_difference_in_changes_between_members_as_percent_of_their_mean_size": 20.4}, "r²SCAN-D4 against ωB97M-V": {"on_each_member's_sign": {"agree": 3, "disagree": 0}, "on_each_pair's_order": {"agree": 3, "disagree": 0}, "mean_difference": -34.8, "mean_absolute_difference_as_percent_of_the_mean_size": 33.8, "mean_absolute_difference_in_changes_between_members_as_percent_of_their_mean_size": 50.3}, "LC-ωPBE-D3(BJ) against ωB97M-V": {"on_each_member's_sign": {"agree": 3, "disagree": 0}, "on_each_pair's_order": {"agree": 3, "disagree": 0}, "mean_difference": 14.9, "mean_absolute_difference_as_percent_of_the_mean_size": 14.4, "mean_absolute_difference_in_changes_between_members_as_percent_of_their_mean_size": 11.6}, "ωB97M-V in C-PCM against ωB97M-V": {"on_each_member's_sign": {"agree": 3, "disagree": 0}, "on_each_pair's_order": {"agree": 3, "disagree": 0}, "mean_difference": 8.0, "mean_absolute_difference_as_percent_of_the_mean_size": 7.8, "mean_absolute_difference_in_changes_between_members_as_percent_of_their_mean_size": 20.0}}}, {"quantity": "the path's highest free energy above the separate reactants at 25 °C, in kJ/mol", "methods_and_checks": ["Each cluster is a free molecule, whose name gives the bond that breaks after a dash, or as atoms 1 and 2 of its SMILES, and one step's rate isn't a film's etch rate. The functionals' values are def2-TZVPD single points by PySCF 2.15.1, in SMD water unless another continuum is named, on B3LYP-D4's structures, which a learned potential proposed, and with B3LYP-D4's vibrations. Any CCSD(T) is Psi4 1.11's DLPNO, with MP2's correction to the basis limit and ωB97M-V's solvation. The separate reactants are the cluster alone, and the etchant with its waters, each at 1 mol/L but for water, which is pure. Every method's barrier is along the path whose top is the lowest found by ωB97M-V, though it may start from a minimum beside that path, and every method's highest free energy is on that same path, which needn't be the lowest by the other methods. These calculations missed their check against measurements. ωB97M-V's barriers are 13 kJ/mol (17%) off on average for molecules in water, and order 49 of 53 clearly different pairs rightly, but its differences are about as far off as the measured ones are large. Against films' etch rates it's 27 kJ/mol (30%) off for Si, Ge and their compounds, and 44 (54%) too low for metals' oxides. It orders only 24 of 35 clear pairs of films rightly, and wrongly makes nitride faster than silica in dilute HF, and Ge slower than Si in H₂O₂.", "In our oxidations by peroxides, ωB97M-V is on average 14 kJ/mol (about 12% of the barrier) above CCSD(T) at 100 highest saddles whose O–O is over 1.7 Å, by up to 49, but on average level with it at 292 shorter ones. So a barrier with a long O–O is probably too high, and its choice between two mechanisms with unlike O–O lengths is unreliable.", "The products' complex is the lowest oxidised form that was found, which may lie further steps beyond the last saddle.", "The etchant's parts start together, and the cost of bringing them together from a dilute bath is left out."], "members": [{"member": "SiH₂(GeH₃)–GeH₃", "ωB97M-V": 136.8, "PBE0-D3(BJ)": 114.3, "r²SCAN-D4": 82.9, "LC-ωPBE-D3(BJ)": 154.2, "ωB97M-V in C-PCM": 149.3}, {"member": "SiH(GeH₃)(OH)–GeH₃", "ωB97M-V": 93.2, "PBE0-D3(BJ)": 78.2, "r²SCAN-D4": 67.4, "LC-ωPBE-D3(BJ)": 109.7, "ωB97M-V in C-PCM": 103.8}, {"member": "Si(GeH₃)(OH)₂–GeH₃", "ωB97M-V": 78.9, "PBE0-D3(BJ)": 68.2, "r²SCAN-D4": 54.1, "LC-ωPBE-D3(BJ)": 89.6, "ωB97M-V in C-PCM": 79.8}], "agreement": {"margin": 4.0, "all methods": {"on_each_member's_sign": {"agree": 3, "disagree": 0}, "on_each_pair's_order": {"agree": 3, "disagree": 0}}, "PBE0-D3(BJ) against ωB97M-V": {"on_each_member's_sign": {"agree": 3, "disagree": 0}, "on_each_pair's_order": {"agree": 3, "disagree": 0}, "mean_difference": -16.1, "mean_absolute_difference_as_percent_of_the_mean_size": 15.6, "mean_absolute_difference_in_changes_between_members_as_percent_of_their_mean_size": 20.4}, "r²SCAN-D4 against ωB97M-V": {"on_each_member's_sign": {"agree": 3, "disagree": 0}, "on_each_pair's_order": {"agree": 3, "disagree": 0}, "mean_difference": -34.8, "mean_absolute_difference_as_percent_of_the_mean_size": 33.8, "mean_absolute_difference_in_changes_between_members_as_percent_of_their_mean_size": 50.3}, "LC-ωPBE-D3(BJ) against ωB97M-V": {"on_each_member's_sign": {"agree": 3, "disagree": 0}, "on_each_pair's_order": {"agree": 3, "disagree": 0}, "mean_difference": 14.9, "mean_absolute_difference_as_percent_of_the_mean_size": 14.4, "mean_absolute_difference_in_changes_between_members_as_percent_of_their_mean_size": 11.6}, "ωB97M-V in C-PCM against ωB97M-V": {"on_each_member's_sign": {"agree": 3, "disagree": 0}, "on_each_pair's_order": {"agree": 3, "disagree": 0}, "mean_difference": 8.0, "mean_absolute_difference_as_percent_of_the_mean_size": 7.8, "mean_absolute_difference_in_changes_between_members_as_percent_of_their_mean_size": 20.0}}}, {"quantity": "the free energy of the whole reaction with the neutral reagent, between separate molecules with no explicit water at 25 °C, in kJ/mol", "methods_and_checks": ["Each cluster is a free molecule, whose name gives the bond that breaks after a dash, or as atoms 1 and 2 of its SMILES, and one step's rate isn't a film's etch rate. The functionals' values are def2-TZVPD single points by PySCF 2.15.1, in SMD water unless another continuum is named, on B3LYP-D4's structures, which a learned potential proposed, and with B3LYP-D4's vibrations. Any CCSD(T) is Psi4 1.11's DLPNO, with MP2's correction to the basis limit and ωB97M-V's solvation. The separate reactants are the cluster alone, and the etchant with its waters, each at 1 mol/L but for water, which is pure.", "Against eight measured equilibria, ωB97M-V's net reactions are 28 kJ/mol (109%) too favourable for the four in which HF replaces a borate's OH, and 6 (47%) off on average for the rest."], "members": [{"member": "SiH₂(GeH₃)–GeH₃", "ωB97M-V": -440.4, "PBE0-D3(BJ)": -418.7, "r²SCAN-D4": -422.1, "LC-ωPBE-D3(BJ)": -437.5, "CCSD(T)": -444.3, "ωB97M-V in C-PCM": -436.6}, {"member": "SiH(GeH₃)(OH)–GeH₃", "ωB97M-V": -477.8, "PBE0-D3(BJ)": -455.3, "r²SCAN-D4": -459.1, "LC-ωPBE-D3(BJ)": -474.9, "CCSD(T)": -481.6, "ωB97M-V in C-PCM": -473.4}, {"member": "Si(GeH₃)(OH)₂–GeH₃", "ωB97M-V": -492.3, "PBE0-D3(BJ)": -471.3, "r²SCAN-D4": -476.5, "LC-ωPBE-D3(BJ)": -489.1, "CCSD(T)": -496.7, "ωB97M-V in C-PCM": -488.6}], "agreement": {"margin": 4.0, "all methods": {"on_each_member's_sign": {"agree": 3, "disagree": 0}, "on_each_pair's_order": {"agree": 3, "disagree": 0}}, "PBE0-D3(BJ) against ωB97M-V": {"on_each_member's_sign": {"agree": 3, "disagree": 0}, "on_each_pair's_order": {"agree": 3, "disagree": 0}, "mean_difference": 21.7, "mean_absolute_difference_as_percent_of_the_mean_size": 4.6, "mean_absolute_difference_in_changes_between_members_as_percent_of_their_mean_size": 2.9}, "r²SCAN-D4 against ωB97M-V": {"on_each_member's_sign": {"agree": 3, "disagree": 0}, "on_each_pair's_order": {"agree": 3, "disagree": 0}, "mean_difference": 17.6, "mean_absolute_difference_as_percent_of_the_mean_size": 3.7, "mean_absolute_difference_in_changes_between_members_as_percent_of_their_mean_size": 5.6}, "LC-ωPBE-D3(BJ) against ωB97M-V": {"on_each_member's_sign": {"agree": 3, "disagree": 0}, "on_each_pair's_order": {"agree": 3, "disagree": 0}, "mean_difference": 3.0, "mean_absolute_difference_as_percent_of_the_mean_size": 0.6, "mean_absolute_difference_in_changes_between_members_as_percent_of_their_mean_size": 0.6}, "CCSD(T) against ωB97M-V": {"on_each_member's_sign": {"agree": 3, "disagree": 0}, "on_each_pair's_order": {"agree": 3, "disagree": 0}, "mean_difference": -4.03, "mean_absolute_difference_as_percent_of_the_mean_size": 0.9, "mean_absolute_difference_in_changes_between_members_as_percent_of_their_mean_size": 1.2}, "ωB97M-V in C-PCM against ωB97M-V": {"on_each_member's_sign": {"agree": 3, "disagree": 0}, "on_each_pair's_order": {"agree": 3, "disagree": 0}, "mean_difference": 3.97, "mean_absolute_difference_as_percent_of_the_mean_size": 0.8, "mean_absolute_difference_in_changes_between_members_as_percent_of_their_mean_size": 1.3}}}]}